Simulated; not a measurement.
{"formula": "TlGaOS", "space_group": "Pca2_1", "property": "effective masses", "method": {"name": "r²SCAN+rVV10 without spin–orbit coupling or phonons, as the bare bands' conductivity masses, averaged over each edge's carriers at 300 K", "program": "The DFT code and BoltzTraP2 26.3.1", "known_error": "In our tests against HSE06 with spin–orbit coupling, r²SCAN's mean masses were 8% off for the electrons of 12 semiconductors and 13% off for the holes of nine, which were mostly too light."}, "notes": ["The layers lie in the ac plane.", "A carrier's mass is the harmonic mean over directions.", "The distance to the next band is the least at one k-point, among the states within 0.1 eV of the edge.", "Spin–orbit coupling on its heavy atoms can change the masses markedly.", "Coordinates of k are in the reciprocal axes of the conventional cell.", "The remaining notes are on the crystal's structure and ground state.", "The gap in r²SCAN+rVV10 is typically 20 to 30% too narrow, by our tests.", "With spin–orbit coupling a gap in r²SCAN+rVV10 is usually too narrow, so it needn't be nearer the real one than the gap without."], "values": {"electron_mass_mₑ": 0.55, "electron_masses_by_direction_mₑ": {"along a": 0.3, "along c": 0.49, "along b": 11}, "electron_mass_within_layers_mₑ": 0.37, "electron_density_of_states_mass_mₑ": 1.4, "effective_density_of_conduction_states_at_300_K_per_cm3": 4.1e+19, "conduction_bottom_at": "near k = (0.26, 0.48, 0)", "distance_to_the_next_conduction_band_eV": 0.67, "hole_mass_mₑ": 0.89, "hole_masses_by_direction_mₑ": {"along c": 0.41, "along a": 1.1, "along b": 32}, "hole_mass_within_layers_mₑ": 0.6, "hole_density_of_states_mass_mₑ": 2.6, "effective_density_of_valence_states_at_300_K_per_cm3": 1e+20, "valence_top_at": "near k = (0, 0.5, 0.33)", "distance_to_the_next_valence_band_eV": 0.51}, "structure": {"cell": {"a": 5.615, "b": 11.299, "c": 5.228}, "sites": [["Tl", "4a", 0.006, 0.1211, 0], ["Ga", "4a", 0.0827, 0.4234, 0.4332], ["O", "4a", 0.1307, 0.4715, 0.0925], ["S", "4a", 0.0005, 0.2374, 0.4951]], "relaxed_in": "r²SCAN+rVV10", "starting_structure": "a calculated one from the Open Quantum Materials Database"}, "ground_state": {"method": "r²SCAN+rVV10", "program": "dft", "energy_above_hull_meV_per_atom": 39, "magnetic_order": "none"}, "notes_on_the_results": {"notes": ["The remaining notes are on the crystal's structure and ground state.", "The crystal's relaxation began in space group P2_1 with 16 atoms in the primitive cell, and ended within 0.03 Å of the higher symmetry of space group Pca2_1."]}, "run_times": {"this_property": ["r²SCAN+rVV10 single point with band energies, 6 runs (16 atoms, 24 k-points): from 14 s (bands at 52 k-points) to 73 s (bands at 320 k-points) on 16 vCPUs (Intel Xeon), summing to 5.4 min.", "r²SCAN+rVV10 single point with band energies (16 atoms, 24 k-points, bands at 2 k-points): 12 s on 4 vCPUs (Intel Xeon).", "BoltzTraP2, band interpolation and Boltzmann transport (16 atoms, 4 bands, 760 irreducible k-points): 46 s on 4 vCPUs (AMD EPYC).", "Together these used 90 vCPU-minutes."]}}